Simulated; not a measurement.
{"formula": "Ga2BiSb", "space_group": "I-42d", "property": "electron–phonon coupling and superconductivity", "method": {"name": "An attempt at harmonic phonons and their coupling to the electrons by linear response in PBEsol, with spin–orbit coupling, and then at the isotropic Eliashberg equations, with an assumed μ* of 0.13, the conventional value (arXiv:cond-mat/9604124), which we take at the phonons' root mean square energy", "program": "dft"}, "notes": ["The second relaxation and the linear response have no dispersion forces.", "The second relaxation has no spin–orbit coupling.", "It's in PBEsol since we don't run r²SCAN's linear response with spin–orbit coupling."], "caution": "Some of these results are doubtful; see the notes after them.", "values": {"electron_phonon_coupling_lambda": null, "superconducting_temperature_K": null}, "structure": {"cell": {"a": 6.214, "c": 12.401}, "sites": [["Ga", "8d", 0.2604, 0.25, 0.125], ["Bi", "4a", 0, 0, 0], ["Sb", "4b", 0, 0, 0.5]], "relaxed_in": "r²SCAN+rVV10", "starting_structure": "a calculated one from the Alexandria database"}, "ground_state": {"method": "r²SCAN+rVV10", "program": "dft", "energy_above_hull_meV_per_atom": 6, "magnetic_order": "none"}, "notes_on_the_results": {"notes": ["No value is given. The run for the linear response has 3.5 times as many states at the Fermi level as the ground state's, so its coupling could be that of another state. Relaxed again, its volume is 0.5% larger.", "The run's numbers follow all the same. They may be far off.", "The DFT code relaxed the crystal again in PBEsol, where its volume is 0.5% larger. Linear response gave its harmonic phonons and their coupling to the electrons, with spin–orbit coupling, on a mesh that stands for a supercell 12 Å wide. The electrons' smearing of 0.4 eV, with which the phonons were calculated, can hide a weak charge-density wave. For the sums over the Fermi surface, the phonons and their coupling were interpolated onto a much denser mesh.", "Coupling: λ = 0.06, with 0.07 states per eV per atom at PBEsol's Fermi level. The phonons that couple have a logarithmic mean of 9.6 meV and a root mean square of 16.4 meV, so λ⟨ω²⟩ = 16 meV². That product goes inversely as the mass of the atoms that move, so it weighs light atoms most, and compares the strength of scattering only between crystals of like masses. The highest phonon is 26.2 meV.", "Phonons under 13.1 meV give half of λ. By wavevector, the 14% of the zone that couples most strongly gives half. The three lowest of the 24 branches give 26%. By the atoms that move, Ga gives 0.03, Bi gives 0.02 and Sb gives 0.02.", "Transition: the isotropic Eliashberg equations give none down to 0.1 K with an assumed repulsion of μ* = 0.13, or even 0.10.", "The coupling makes the electrons 1 + λ = 1.06 times as heavy, and with that their heat capacity over the temperature is γ = 0.69 mJ/(mol K²) per formula unit. The bands alone give a plasma energy of E = 1.5 eV and a Fermi speed of v = 0.62 × 10⁶ m/s, in the mean over directions. With no isotropic transition, no gap, penetration depth or coherence length is given.", "With an eighth of the points on the mesh for the Fermi surface, λ comes out 3% higher. The full mesh's density of states is within 3% of the converged one. The phonons' own mesh wasn't refined. The phonons were calculated directly at none of the wavevectors that would double the primitive cell, so an instability there could be missed.", "The remaining notes are on the crystal's structure and ground state.", "The ground state's bands, in r²SCAN+rVV10, touch or overlap only slightly, and that functional can close a real gap."], "on_the_method": {"known_error": "In our tests on 11 heavy superconductors it gave 0.4 to 3.4 times the measured transition temperatures, and typically 0.8 times. Those runs had passed the checks that this one failed."}}, "run_times": {"this_property": ["PBEsol single point, 2 runs (8 atoms): 5 s (36 k-points) and 12 s (392 k-points) on 4 vCPUs (AMD EPYC).", "PBEsol relaxation (8 atoms, 144 k-points, 4 steps): 11 s on 4 vCPUs (AMD EPYC).", "PBEsol+SOC DFPT electron–phonon coupling with its ground state, Boltzmann resistivity and Eliashberg equations (8 atoms, 243 k-points, 9-point q-mesh, 4,608-point fine k- and q-mesh): 5.9 h on 60 vCPUs (Intel Xeon).", "Together these used 356 vCPU-hours."]}}